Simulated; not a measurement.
{"film": "amorphous In–Ga–Zn oxide (In:Ga:Zn = 3:1:2)", "defect": "one N in place of an O", "series": "N atoms in place of O in amorphous In–Ga–Zn oxide (In:Ga:Zn = 3:1:2), from site to site", "method": "Plane-wave PAW DFT in our DFT code, at the one k-point (¼, ¼, ¼) and at the film's own fixed lattice. r²SCAN found the structures, with the middle of a smooth cutoff at 330 eV in the searches and then at 540 eV. HSE06, DD-PBE0 and HISS are single points at those structures, at 510 eV. DD-PBE0 has 1/ε∞ = 0.26 of exact exchange, by the film's calculated ε∞, and HISS is a double range-separated hybrid. An even number of electrons was relaxed without spin, and then tested for a lower magnetic state in r²SCAN, but not in the hybrids. \"HSE06, relaxed\" is no single point, but has each structure converged again in HSE06. At each charge DFT relaxed starting structures about the site. Where a first round of those gave a form of the wanted sort, with an even number of electrons, a learned potential proposed more. The lowest form of that sort was taken, which needn't be the lowest in the cell. Where hops were searched, it then settled, step by step, into any lower minimum that it reaches with its charge kept, either over less than 0.2 eV or, if that minimum is no hop away, by a way no higher than its lowest hop. The film wasn't annealed about it. At −1 it's the ion N³⁻ at the chosen O's site, or within 2.5 Å of it. At 0 that N has one hole, and at +1 it's bonded to a neighbouring O, wherever the two then lie. A lone N with two holes, or one that is bonded to several O, wasn't searched. A single hole counts as trapped if two atoms have at least 0.45 of its spin in r²SCAN, by Hirshfeld's moments. r²SCAN tends to spread a hole, and to distort the film too little about it. It may find none where a hybrid would, and the hybrids' single points may bind one too weakly. That, or a missed form, would make the correlation energy U too low. A formation energy has the Fermi level at the same method's conduction edge, counts N from ½N₂ and O from ½O₂ at rest, and has Kumagai and Oba's correction for a charge's images. A level (q/q′) is the Fermi level at which those charges' lowest forms tie. Unless they say otherwise, levels are counted from the same method's conduction edge in the perfect cell, with its atoms at rest, so a positive one is in the band. The valence edge is that cell's highest filled level, and a level under it means that the holes would rather be in the band. Two charges' forms may lie at different places, and what is calculated from both then includes the energy of that move. The edges are from a 2×2×2 mesh through Γ. Electrons that spread over more than a quarter of the atoms are the band's, and give no value. Atoms' charges and spins, lengths and harmonic wavenumbers are r²SCAN's, the last with all but the defect's own atoms held. A free energy adds the ideal gases, those atoms' modes and an O₂'s spin states, less the chosen O's three modes for each O of the film that those atoms include or replace, and no other change in the film's vibrations or edges. To see whether the glass itself had relaxed, each of r²SCAN's forms was undone and relaxed, which can miss a gain. A form one hop away wasn't, and may include one. It's the end of a hop that was recorded, and others may end lower. In, Ga and Zn count as bonded to O, F or N within 2.65, 2.35 and 2.5 Å, and to Cl within 0.35 more. Two anions are bonded within 2.1 Å, or 2.3 with Cl. A metal's count of O leaves out an added O₂. Its bond to O is broken or made if it passes that length by 0.15 Å on both sides. Coordinates are in Å from the middle of the defect's anions, or from the O that has most of a lone hole, as are a form's distances to the chosen site and to other forms. The film's change leaves out any atom that is added or taken out, with its bonds.", "film's_making": "The film is modelled by 7 cubic, periodic and stoichiometric cells of 168 atoms, with no surface and no hydrogen of their own. A learned potential cooled each from a melt, at 10 K/ps from 1,900 to 700 K, at no pressure. 1 more of this film's cells was dropped for beginning to crystallise. r²SCAN relaxed the cells to zero pressure, though a cube keeps a shear stress of about 1 GPa, and aged them: it put a vacancy (neutral, and +2) or a proton at each O, or a hydride beside each metal atom, relaxed, undid that and relaxed again, and kept any form that was over 0.04 eV lower with no O–O or metal–metal bond. A wider search can still find lower ones. A sputtered or ALD film isn't made so, and its structure may differ.", "known_errors": "At 30 sites of ten such defects in three compositions, r²SCAN's search was repeated with up to twice the starts and other random shakes. Of their 55 forms, 51 kept their energy within 0.05 eV. The other four differed by 0.3 to 0.5 eV (20 to 35% of r²SCAN's mean gap), two each way, so a search can miss a lower form. In cells four times as large, relaxed again in r²SCAN at the lower cutoff and with no new search, 55 formation energies moved by 0.13 eV, and 39 levels by 0.12 (root mean squares; both about 9% of that gap). Those of charged added O, of two holes and of two trapped electrons moved by up to 0.5. At the same structures, 16 r²SCAN levels differed in VASP by 0.04 eV, and 47 formation energies by 0.08 (root mean squares; 3 and 6% of that gap). From each method's conduction edge, 27 two-electron levels of added O, and of N, F or Cl in an O's place, lay on average 0.60 eV higher in r²SCAN than in the RPA with G₀W₀'s edge, and 0.42 higher in HSE06 (20 and 14% of G₀W₀'s gap). DD-PBE0's and HISS's differed from the RPA's by 2 and 4% of it (root mean squares).", "lab_check": "No energy or level of this defect in an amorphous film was compared with a measurement, so those and their trends with composition are unchecked. In crystals, the enthalpies of making Zn₃N₂, GaN and InN from their metals' oxides and N₂, with O₂ given off, were compared with measured ones, at 298 K and with r²SCAN's harmonic modes. HSE06's were 8% too low (0.39 eV for each N; a root mean square), which misses our bar of 0.2 eV, DD-PBE0's 8%, r²SCAN's 6% and HISS's 3%. HSE06's changes between metals were off by 22% of the measured changes, within our bar of 50%. In crystalline ZnO, the (0/−1) level's depth under the conduction edge was compared with a measured optical threshold. HSE06's was 45% too shallow (0.95 eV), which misses our bar of 0.3 eV, r²SCAN's 72%, DD-PBE0's 30% and HISS's 27%, though a threshold can overstate a level's depth. There HSE06 puts most of the neutral form's hole on N, as is observed. The level's change between oxides is unchecked. HSE06's gap of amorphous InGaZnO₄ is 21% under measured ones, and DD-PBE0's and HISS's are 8 to 9% over.", "cell": {"atoms": "In36 Ga12 Zn24 O96", "side_Å": 12.97, "film's_density_g/cm³": 6.19}, "site": "cell 1, site 154 (InGaZn2), an O that was chosen at random, apart from its cell's others", "that_O_in_the_perfect_film": {"its_metals_(and_how_many_O_each_has)": "Zn at 1.94 Å (4 O), Ga at 1.95 Å (5 O), Zn at 2.06 Å (4 O), In at 2.24 Å (5 O)", "Bader_charge_e": -1.27, "electron's_potential_energy_over_the_mean_at_O_eV": -0.7, "atoms_within_3.5_Å_of_it_xyz": "O 0.00 0.00 0.00; Zn -1.19 1.48 -0.42; Ga 1.39 0.31 1.33; Zn -1.53 -1.15 0.76; In 0.78 -0.52 -2.03; O 2.26 -1.44 0.61; O 0.08 1.44 2.50; O 2.38 1.73 0.51; O 0.73 -2.61 -1.40; O -1.63 1.29 -2.25; O 1.48 1.58 -2.24; O -0.73 -2.80 1.24; O -2.63 -1.52 -0.89; Zn 1.03 -3.02 0.52; O -0.61 3.33 -0.14; O -2.62 -0.26 2.17"}, "cell's_gap_eV": {"r²SCAN": 0.98, "HSE06": 2.08, "DD-PBE0": 2.86, "HISS": 2.97, "HSE06, relaxed": 2.13}, "calculated_static_permittivity_in_the_correction": 13.9, "charges": [{"charge": "+1", "starting_structures": "33", "it_is": "N bonded to an O", "bonds": ["O–N at 1.494 Å"], "its_anions": [{"atom": "O", "its_metals_(and_how_many_O_each_has)": "Zn at 1.89 Å (4 O), Zn at 2.06 Å (4 O)", "Bader_charge_e": -0.88}, {"atom": "N", "its_metals_(and_how_many_O_each_has)": "Ga at 1.94 Å (4 O), Zn at 1.95 Å (3 O), In at 2.19 Å (4 O)", "Bader_charge_e": -0.84}], "from_the_chosen_site_Å": 0.75, "film's_change": {"furthest_move": "O by 1.70 Å", "move_over_0.5_Å": "4 O and 1 Zn", "bonds_broken": "4 In–O and 1 Zn–O", "bonds_made": "1 In–O and 1 Zn–O"}, "atoms_within_3.5_Å_xyz": "O -0.22 -0.62 0.35; N 0.22 0.62 -0.35; Ga 1.58 1.00 0.98; Zn -2.09 -0.68 0.56; Zn -1.14 1.99 -0.70; Zn 1.19 -2.13 0.22; In 0.96 0.09 -2.34; O 2.55 -0.67 0.25; O 0.88 -2.08 -1.69; O 0.17 2.12 2.25; O -2.69 -0.94 -1.29; O -2.74 0.47 1.99; In -1.24 -2.37 -2.15; O 2.27 0.37 2.62", "its_own_atoms'_wavenumbers_cm⁻¹": [828, 658, 588, 516, 310, 202], "highest_filled_Kohn–Sham_level,_where_it's_over_the_valence_edge_and_lies_at_the_defect,_from_the_conduction_edge_eV": {"HSE06": -1.86, "DD-PBE0": -2.64, "HISS": -2.7, "HSE06, relaxed": -1.88}, "formation_energy_eV": {"r²SCAN": 4.85, "HSE06": 4.91, "DD-PBE0": 5.27, "HISS": 5.47, "HSE06, relaxed": 4.91}, "of_which_the_images'_correction_in_r²SCAN_eV": 0.05, "to_add_for_a_free_energy_eV": {"against": "1 bar of N₂ and 0.2 bar of O₂"}}, {"charge": "0", "starting_structures": "7, of which 1 shared their charge with a band, or had no bond to hold it", "its_anions": [{"atom": "N", "its_metals_(and_how_many_O_each_has)": "Ga at 1.95 Å (4 O), Zn at 1.96 Å (3 O), Zn at 2.06 Å (3 O), In at 2.22 Å (4 O)", "Bader_charge_e": -1.22, "spin": 0.56}], "atoms_with_at_least_0.1_of_the_hole's_spin": [{"atom": "N", "its_metals_(and_how_many_O_each_has)": "Ga at 1.95 Å (4 O), Zn at 1.96 Å (3 O), Zn at 2.06 Å (3 O), In at 2.22 Å (4 O)", "Bader_charge_e": -1.22, "spin": 0.56, "is_the_defect's_own_atom": true}, {"atom": "O", "its_metals_(and_how_many_O_each_has)": "Zn at 1.89 Å (3 O), Zn at 1.94 Å (4 O), In at 2.09 Å (7 O)", "Bader_charge_e": -1.23, "spin": 0.1, "from_the_first_Å": 3.1, "is_the_defect's_own_atom": false}], "from_the_chosen_site_Å": 0.04, "film's_change": {"furthest_move": "Zn by 0.11 Å"}, "atoms_within_3.5_Å_xyz": "N 0.00 0.00 0.00; Ga 1.36 0.31 1.36; Zn -1.31 1.41 -0.37; Zn -1.56 -1.10 0.77; In 0.76 -0.53 -2.01; O 2.26 -1.53 0.64; O 0.04 1.47 2.56; O 2.36 1.73 0.54; O 0.69 -2.65 -1.39; O -1.72 1.29 -2.21; O -0.75 -2.74 1.23; O 1.45 1.61 -2.24; O -2.67 -1.53 -0.86; Zn 1.01 -3.07 0.51; O -0.67 3.26 -0.12; O -2.67 -0.25 2.20", "formation_energy_eV": {"r²SCAN": 4.46, "HSE06": 4.69, "DD-PBE0": 4.71, "HISS": 4.85, "HSE06, relaxed": 4.66}}, {"charge": "−1", "starting_structures": "25", "it_is": "a nitride ion", "its_anions": [{"atom": "N", "its_metals_(and_how_many_O_each_has)": "Ga at 1.89 Å (3 O), Zn at 1.92 Å (3 O), Zn at 1.98 Å (3 O), In at 2.16 Å (4 O)", "Bader_charge_e": -1.51}], "from_the_chosen_site_Å": 0.04, "film's_change": {"furthest_move": "O by 0.49 Å", "bonds_broken": "1 Ga–O"}, "atoms_within_3.5_Å_xyz": "N 0.00 0.00 0.00; Ga 1.20 0.55 1.36; Zn -1.19 1.44 -0.44; Zn -1.45 -1.13 0.73; In 0.82 -0.61 -1.90; O 0.02 1.57 2.58; O 2.36 1.82 0.51; O 2.35 -1.90 0.48; O 1.48 1.60 -2.27; O 0.64 -2.74 -1.47; O -0.82 -2.88 1.20; O -2.69 -1.54 -0.92; O -2.10 1.39 -2.13; Zn 0.94 -3.18 0.45; O -0.67 3.33 -0.16; O -2.63 -0.25 2.17", "its_own_atoms'_wavenumbers_cm⁻¹": [650, 558, 533], "highest_filled_Kohn–Sham_level,_where_it's_over_the_valence_edge_and_lies_at_the_defect,_from_the_conduction_edge_eV": {"HSE06": -1.72, "DD-PBE0": -2.5, "HISS": -2.53, "HSE06, relaxed": -1.83}, "formation_energy_eV": {"r²SCAN": 3.71, "HSE06": 3.44, "DD-PBE0": 3.11, "HISS": 3.13, "HSE06, relaxed": 3.41}, "of_which_the_images'_correction_in_r²SCAN_eV": 0.12, "to_add_for_a_free_energy_eV": {"against": "1 bar of N₂ and 0.2 bar of O₂", "100 °C": -0.04}}], "between_the_charges'_forms_in_r²SCAN_Å": {"+1 and 0": 0.8, "+1 and −1": 0.7, "0 and −1": 0.0}, "levels_from_the_conduction_edge_eV": {"(+1/−1)": {"r²SCAN": -0.57, "HSE06": -0.73, "DD-PBE0": -1.08, "HISS": -1.17, "HSE06, relaxed": -0.75}, "(+1/0)": {"r²SCAN": -0.39, "HSE06": -0.21, "DD-PBE0": -0.56, "HISS": -0.62, "HSE06, relaxed": -0.25}, "(0/−1)": {"r²SCAN": -0.75, "HSE06": -1.25, "DD-PBE0": -1.6, "HISS": -1.72, "HSE06, relaxed": -1.26}}, "those_levels_over_the_valence_edge_eV": {"(+1/−1)": {"r²SCAN": 0.41, "HSE06": 1.35, "DD-PBE0": 1.79, "HISS": 1.8, "HSE06, relaxed": 1.38}, "(+1/0)": {"r²SCAN": 0.59, "HSE06": 1.86, "DD-PBE0": 2.31, "HISS": 2.35, "HSE06, relaxed": 1.88}, "(0/−1)": {"r²SCAN": 0.23, "HSE06": 0.83, "DD-PBE0": 1.26, "HISS": 1.25, "HSE06, relaxed": 0.87}}, "correlation_energy_U,_the_second_electron's_level_less_the_first's_eV": {"r²SCAN": -0.36, "HSE06": -1.03, "DD-PBE0": -1.04, "HISS": -1.1, "HSE06, relaxed": -1.01}, "stablest_of_these_charges_at_the_conduction_edge,_before_any_hop": {"r²SCAN": "−1", "HSE06": "−1", "DD-PBE0": "−1", "HISS": "−1", "HSE06, relaxed": "−1"}, "those_methods_agree_on_it": true, "note_on_the_runs": "A run of rough relaxations has up to four, with the time of all and the steps of the longest.", "run_times": ["rough r²SCAN relaxations of a search, in our DFT code, 32 runs (168 atoms): 83 to 1,982 s each on 4 vCPUs (AMD EPYC, Intel Xeon).", "relaxations with a learned potential, and not DFT, 2 runs (168 atoms): 6 to 8 s each on one shared H100.", "r²SCAN relaxation and single point, in our DFT code, 3 runs (168 atoms): 262 to 525 s each on 8 vCPUs (AMD EPYC 9755, Intel Xeon).", "single points in HSE06, DD-PBE0, HISS, with the search for lower states, in our DFT code, 3 runs (168 atoms): 40 to 99 s each on one H100.", "HSE06 relaxation and single point, in our DFT code, 3 runs (168 atoms): 23 to 48 s each on one H100.", "r²SCAN force constants by finite differences, in our DFT code, 3 runs (168 atoms): 261 to 917 s each on 8 vCPUs (AMD EPYC, AMD EPYC 9755).", "the molecule N₂ in each method, with its modes, in our DFT code (2 atoms): 130 s on 8 vCPUs (AMD EPYC).", "the molecule O₂ in each method, in our DFT code (2 atoms): 46 s on one H200.", "rough r²SCAN relaxations of a search, in our DFT code (168 atoms): 13 s on one H200.", "r²SCAN relaxation and single point, in our DFT code (168 atoms): 13 s on one H200.", "single points in HSE06, DD-PBE0, HISS, with the search for lower states, in our DFT code (168 atoms): 37 s on one H200.", "HSE06 relaxation and single point, in our DFT code (168 atoms): 23 s on one H200.", "single points in r²SCAN, HSE06, DD-PBE0, HISS, with the search for lower states, in our DFT code (168 atoms): 118 s on one H200.", "single points in HSE06, with the search for lower states, in our DFT code (168 atoms): 37 s on one H200."]}